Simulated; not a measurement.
{"formula": "Ba2GeSbAs", "space_group": "P2_1/m", "property": "Mössbauer parameters", "of": {"nucleus": "121Sb"}, "method": {"name": "r²SCAN+rVV10", "program": "dft", "known_error": "In our tests its isomer shifts missed 16 measured ones by 0.5 mm/s on average, and its quadrupole couplings missed 83 measured ones of various elements, three of them Sb's, by 10% in the median."}, "notes": ["The parameters are for atoms at rest. Velocities are for the γ ray of 37.13 keV. The coupling is eQVzz, for the ground level's tabulated quadrupole moment Q of −543 mb (Stone, IAEA, INDC(NDS)-0833, 2021).", "The isomer shift is against InSb, from the density at the nucleus by a straight line that is fitted to the measured shifts of 16 sites. In our tests that line put InSb itself at +0.47 mm/s, and not at zero. How well it ranks similar crystals hasn't been tested.", "Spin–orbit coupling is left out, which can move the gradients at and beside Sb. In our tests it moved some heavy elements' by next to nothing, and Bi's in Bi₂Se₃ by over half.", "Where the asymmetry is near 1, the signs and Vzz's axis say little."], "caution": "The crystal's structure or ground state is in some doubt; see the notes after the results.", "values": {"sites": {"Sb": {"isomer_shift_mm_per_s": -0.3, "quadrupole_coupling_mm_per_s": -12.24, "Vzz_1e21_V_per_m2": 27.9, "asymmetry": 0.89, "Vzz_axis": "along b"}}}, "structure": {"cell": {"a": 7.789, "b": 4.657, "c": 10.155, "beta": 105.03}, "sites": [["Ba", "2e", 0.2368, 0.25, 0.4147], ["Ba", "2e", 0.241, 0.25, 0.9754], ["Ge", "2e", 0.5354, 0.25, 0.8016], ["Sb", "2e", 0.6519, 0.25, 0.3059], ["As", "2e", 0.8433, 0.25, 0.8055]], "relaxed_in": "r²SCAN+rVV10", "starting_structure": "a calculated one from the Alexandria database"}, "ground_state": {"method": "r²SCAN+rVV10", "program": "dft", "energy_above_hull_meV_per_atom": 70, "magnetic_order": "none"}, "notes_on_the_results": {"notes": ["By Löwdin's projections, Sb's valence shell holds 1.61 s and 3.62 p electrons, of which the p orbital along the axis of Vzz holds 0.97 electrons, and the two across it 1.32 each on average. These counts move charge from anions to cations, so they compare only between sites with like neighbours, and to about 0.03 electron. In our tests such counts followed large changes of a gradient, but not always those of about 10%. In a few test crystals an s electron was worth about −19 mm/s of shift, and a p electron +1.", "The remaining notes are on the crystal's structure and ground state.", "Started from a learned potential's guess instead, DFT relaxes the crystal into another form, with space group P2_1/m and 34.49 Å³ per atom, which is 13 meV per atom lower, and which the energy above the hull doesn't count."]}, "run_times": {"this_property": ["r²SCAN+rVV10 single point with electric field gradients, 2 runs (10 atoms): 30 s (540 k-points) and 48 s (1,134 k-points) on 16 vCPUs (AMD EPYC).", "r²SCAN+rVV10 single point (10 atoms, 270 k-points): 31 s on 16 vCPUs (AMD EPYC).", "Together these used 29 vCPU-minutes."]}}